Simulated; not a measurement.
{"material": "amorphous Zr₅₄Ti₂₆Al₂₀ oxide", "family": "amorphous high-κ oxides", "design": {"base": "Zr", "second": "Al", "second_percent": 20, "third": "Ti", "third_percent": 26, "fourth": null, "fourth_percent": 0, "nitrogen": 0}, "nominal_atomic_percent": {"Al": 6.9, "O": 65.52, "Ti": 8.97, "Zr": 18.62}, "method": "One cell of this glass, which learned potentials quenched from the melt and DFT then relaxed. One cell's values scatter about the glass's. Springs kept the hot anions from pairing. So fast a quench leaves more disorder than a real glass has, and the composition may really crystallise or unmix. VASP then calculated the cells in r²SCAN+rVV10 at one k-point, without spin. A cell counts as relaxed if no force is over 0.15 eV/Å. A learned potential proposes how the ions follow a strain or a field, and directions in which it slides are pinned. That can leave one cell's modulus a fifth too high. The moduli are Voigt's averages, an upper bound. Neighbours are counted within 1.32 times the cation's usual distance to its three nearest anions, and their means are over the cations. The mean bond length averages each kind of bond's median. The formation energy is from the elements' crystals and molecules, whose runs had their own cutoff and k-meshes, with no correction. The electrons' responses are plain r²SCAN's. The spectrum is of independent electrons on a finer mesh, with the empty bands raised by HSE06's shift. Tauc's line is fitted where α is 30,000 to 200,000 per cm, and no gap is given where it ends well below the cells' lowest transitions. The index is at 633 nm, from ε∞ in a finite field, with that spectrum's dispersion.", "check_against_measurements": {"summary": "Against measurements on dense films and bulk glasses of oxides and oxynitrides, this method's mean error, and its root-mean-square error in a change, were: density 1% low and 5% (45 cases); Young's modulus 18% low and 21% (29 cases); index 1% high and 3% (34 cases); dielectric constant κ 3% low and 37% (76 cases); Tauc gap 13% low and 23% (31 cases, and 1 with no value). Over amorphous materials of all sorts, they were 1% high and 2% for 50 bond lengths, and 1% high and 13% for 53 coordination numbers. No formation energy or thermal conductivity was compared.", "properties": {"density": {"bar": "met", "least_change_taken_as_resolved": "12%"}, "Young's modulus": {"bar": "missed, with an error in a change of 21% (23% among films), against a bar of 11% and 64% for predicting no change", "least_change_taken_as_resolved": "26%"}, "refractive index": {"bar": "missed, with an error in a change of 4.1% among films, against a bar of 3.5% and 19% for predicting no change", "least_change_taken_as_resolved": "7%"}, "dielectric constant κ": {"bar": "missed, with an error in a change of 37% (45% among films), against a bar of 15% and 90% for predicting no change", "least_change_taken_as_resolved": "57%"}, "Tauc gap": {"bar": "missed, with an error in a change of 23%, against a bar of 9% and 39% for predicting no change", "least_change_taken_as_resolved": "26%"}, "mean bond length": {"bar": "missed, with an error in a change of 2.7% among films, against a bar of 2% and 22% for predicting no change", "least_change_taken_as_resolved": "4%"}, "mean coordination number": {"bar": "missed, with an error in a change of 13% (15% among films), against a bar of 10% and 69% for predicting no change", "least_change_taken_as_resolved": "17%"}}}, "known_limit": "In the comparison with measurements, five of nine films with much La or Zr had a calculated κ of 1.6 to 1.8 times the measured one, though two of LaLuO₃ had a third too little. So a rise in κ that comes from adding either may not be real.", "atoms_in_the_cell": {"Al": 8, "O": 68, "Ti": 9, "Zr": 19}, "density_g_per_cm3": 4.781, "youngs_modulus_gpa": 139.839, "mean_coordination": 5.972, "mean_bond_length_angstrom": 2.043, "formation_energy_ev_per_atom": -3.488, "static_dielectric_constant": 21.543, "refractive_index": 2.173, "tauc_gap_ev": 4.357, "bulk_modulus_gpa": 142.084, "shear_modulus_gpa": 52.336, "electronic_dielectric_constant": 4.542, "hse06_gap_between_levels_at_gamma_ev": 4.521, "failures": [], "structure_from_the_learned_potential": {"cubic_cell_side_angstrom": 10.638, "positions_angstrom": {"Al": [[0.499, 9.912, 5.187], [5.406, 8.338, 1.414], [5.721, 1.247, 5.578], [7.663, 1.942, 8.951], [4.386, 5.842, 2.553], [4.806, 3.233, 7.992], [2.593, 0.311, 0.768], [4.031, 0.637, 8.468]], "O": [[9.523, 9.023, 5.619], [7.938, 5.192, 10.539], [6.969, 7.597, 4.845], [0.031, 4.74, 9.64], [4.333, 2.171, 4.619], [0.845, 2.436, 2.64], [2.713, 0.234, 7.223], [8.725, 4.72, 7.646], [6.123, 9.635, 0.443], [9.789, 10.136, 8.879], [2.025, 6.645, 10.125], [2.666, 6.045, 5.576], [9.8, 4.141, 1.418], [8.132, 5.224, 5.247], [4.433, 8.007, 5.523], [6.434, 6.128, 7.055], [8.954, 1.793, 1.854], [0.897, 8.397, 3.34], [5.115, 9.183, 2.974], [8.646, 6.956, 1.871], [4.857, 1.591, 7.101], [4.782, 9.636, 8.177], [2.892, 10.592, 9.696], [9.457, 6.986, 4.137], [6.634, 2.833, 5.371], [8.735, 2.114, 7.359], [10.153, 0.005, 3.767], [3.834, 5.533, 0.851], [9.046, 2.766, 9.838], [2.634, 9.589, 1.888], [8.012, 8.19, 10.113], [0.007, 6.732, 6.446], [4.771, 4.72, 9.267], [5.906, 6.785, 2.121], [3.425, 4.178, 2.852], [5.783, 7.072, 9.477], [7.054, 0.027, 5.611], [3.617, 1.611, 1.292], [0.975, 5.923, 2.069], [9.389, 2.714, 4.808], [1.472, 8.645, 8.2], [1.839, 3.655, 0.662], [1.075, 4.641, 4.368], [10.055, 7.146, 9.339], [0.151, 0.261, 6.654], [3.449, 6.853, 7.97], [6.565, 3.28, 8.394], [6.429, 1.425, 2.968], [9.032, 9.921, 1.107], [1.073, 4.572, 7.418], [3.198, 7.136, 3.071], [7.484, 4.16, 2.923], [7.624, 9.479, 3.173], [4.56, 10.409, 5.108], [1.856, 2.49, 5.817], [0.096, 8.087, 0.915], [5.656, 3.661, 1.361], [3.982, 2.282, 9.247], [5.35, 5.31, 4.09], [0.688, 2.193, 8.885], [7.826, 8.551, 7.444], [3.983, 7.981, 0.418], [7.28, 0.262, 8.516], [0.865, 0.616, 0.34], [1.85, 8.623, 5.532], [4.001, 4.209, 6.705], [7.004, 1.736, 0.07], [2.018, 0.178, 4.438]], "Ti": [[9.572, 8.896, 10.219], [10.151, 3.639, 8.341], [1.607, 4.19, 2.58], [8.219, 3.5, 5.962], [6.32, 9.279, 4.471], [2.158, 4.267, 6.029], [4.029, 6.471, 9.844], [3.034, 1.203, 5.537], [9.972, 1.766, 3.397]], "Zr": [[3.237, 8.706, 7.14], [4.774, 6.059, 5.925], [5.561, 3.183, 3.377], [7.533, 6.115, 3.377], [3.875, 3.339, 0.395], [6.552, 9.026, 9.007], [3.233, 9.185, 3.869], [1.023, 6.602, 8.346], [7.792, 3.461, 1.011], [9.908, 5.978, 0.564], [8.642, 7.099, 6.17], [8.756, 10.453, 6.954], [0.183, 2.503, 0.371], [9.586, 8.718, 2.726], [0.934, 6.747, 4.59], [7.257, 0.313, 1.532], [2.107, 7.612, 1.328], [1.069, 0.202, 8.599], [6.821, 5.309, 8.842]]}}, "structure_relaxed_by_dft": {"cubic_cell_side_angstrom": 10.64, "positions_angstrom": {"Al": [[0.496, 9.915, 5.185], [5.411, 8.333, 1.418], [5.725, 1.248, 5.581], [7.656, 1.947, 8.959], [4.385, 5.834, 2.562], [4.802, 3.237, 8.003], [2.593, 0.307, 0.765], [4.039, 0.641, 8.471]], "O": [[9.525, 9.036, 5.605], [7.937, 5.189, 10.537], [6.958, 7.604, 4.842], [0.028, 4.736, 9.649], [4.328, 2.182, 4.628], [0.838, 2.439, 2.646], [2.726, 0.236, 7.22], [8.73, 4.693, 7.65], [6.157, 9.612, 0.454], [9.799, 10.128, 8.877], [2.039, 6.662, 10.101], [2.674, 6.033, 5.572], [9.803, 4.138, 1.414], [8.12, 5.225, 5.256], [4.423, 8.013, 5.522], [6.451, 6.122, 7.049], [8.96, 1.787, 1.847], [0.896, 8.401, 3.347], [5.114, 9.173, 2.976], [8.646, 6.95, 1.876], [4.865, 1.596, 7.107], [4.794, 9.643, 8.178], [2.897, 10.598, 9.692], [9.457, 6.98, 4.133], [6.634, 2.831, 5.367], [8.702, 2.085, 7.356], [10.167, 0.009, 3.748], [3.79, 5.553, 0.869], [9.042, 2.757, 9.84], [2.631, 9.583, 1.879], [8.028, 8.162, 10.109], [0.002, 6.723, 6.444], [4.762, 4.729, 9.283], [5.903, 6.777, 2.113], [3.428, 4.176, 2.865], [5.781, 7.069, 9.463], [7.057, 0.03, 5.614], [3.609, 1.618, 1.29], [0.968, 5.915, 2.069], [9.393, 2.717, 4.823], [1.471, 8.652, 8.18], [1.833, 3.653, 0.671], [1.079, 4.641, 4.372], [10.074, 7.149, 9.338], [0.15, 0.271, 6.651], [3.476, 6.862, 7.947], [6.558, 3.289, 8.409], [6.419, 1.418, 2.977], [9.033, 9.912, 1.102], [1.08, 4.572, 7.419], [3.199, 7.134, 3.077], [7.497, 4.149, 2.926], [7.634, 9.491, 3.179], [4.566, 10.425, 5.095], [1.855, 2.495, 5.814], [0.108, 8.085, 0.917], [5.643, 3.687, 1.38], [3.959, 2.29, 9.247], [5.354, 5.316, 4.095], [0.683, 2.195, 8.881], [7.823, 8.547, 7.446], [3.995, 7.981, 0.417], [7.291, 0.257, 8.548], [0.864, 0.612, 0.332], [1.845, 8.613, 5.532], [4.012, 4.215, 6.718], [6.985, 1.745, 0.078], [2.017, 0.169, 4.445]], "Ti": [[9.58, 8.892, 10.221], [10.174, 3.651, 8.345], [1.608, 4.189, 2.581], [8.216, 3.502, 5.969], [6.325, 9.289, 4.465], [2.172, 4.268, 6.03], [4.023, 6.477, 9.839], [3.036, 1.206, 5.533], [9.968, 1.773, 3.398]], "Zr": [[3.252, 8.722, 7.131], [4.777, 6.07, 5.937], [5.561, 3.185, 3.39], [7.527, 6.107, 3.385], [3.867, 3.352, 0.394], [6.558, 9.018, 9.01], [3.22, 9.183, 3.858], [1.031, 6.622, 8.33], [7.79, 3.465, 1.017], [9.891, 5.991, 0.565], [8.643, 7.115, 6.162], [8.756, 10.474, 6.965], [0.172, 2.498, 0.368], [9.593, 8.721, 2.736], [0.931, 6.74, 4.589], [7.27, 0.318, 1.537], [2.116, 7.586, 1.326], [1.071, 0.206, 8.595], [6.825, 5.319, 8.846]]}}, "run_times": ["melt and quench on the learned potential PET-MAD-S 1.6 (with VASP's single points, to correct its pressure), 6 runs (96 to 104 atoms): 6,391 to 9,995 s each on 4 vCPUs (AMD EPYC).", "r²SCAN+rVV10 relaxation in VASP, 6 runs (96 to 104 atoms): 311 to 1,532 s each on 16 vCPUs (AMD EPYC, Intel Xeon).", "r²SCAN response to a field in VASP, 4 runs (96 to 104 atoms): 1,433 to 2,203 s each on 16 vCPUs (AMD EPYC, Intel Xeon).", "r²SCAN+rVV10 force constants in VASP, 4 runs (96 to 104 atoms): 707 to 1,007 s each on 16 vCPUs (AMD EPYC).", "r²SCAN+rVV10 elastic constants in VASP, 6 runs (96 to 104 atoms): 823 to 1,459 s each on 16 vCPUs (AMD EPYC).", "HSE06 levels in VASP, 4 runs (96 to 104 atoms): 268 to 419 s each on 16 vCPUs (AMD EPYC).", "r²SCAN optical spectrum in VASP, 4 runs (96 to 104 atoms): 644 to 2,289 s each on 16 vCPUs (AMD EPYC)."]}